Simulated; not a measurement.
{"film": "amorphous Ga–Zn oxide (Ga:Zn = 1:1)", "defect": "one H in an oxygen vacancy", "method": "Plane-wave PAW DFT in VASP 6.6.1, with the potentials In_d, Ga_d_GW, Zn, O and H, at 450 eV, in a periodic amorphous cell of about 72 metal atoms, made self-consistent at the one k-point (¼, ¼, ¼). Each run begins with a rough one in PBEsol, which in a charged cell gives a BRMIX warning, as it starts from neutral atoms. Every run is a single point at a structure that r²SCAN relaxed in our DFT code, in a cell that a learned potential had quenched. A defect's structure is a minimum from a search about one site. It needn't be the lowest there, nor its charge the stable one. The cell has one defect for about 100 O, and a uniform background cancels any charge. Its O are matched to the perfect film's by the least movement, which also names any vacant site, and a distance from the defect is from the nearest of that site and its H. r²SCAN and LAK are meta-GGAs, and HSE06 is a screened hybrid. A hyperfine coupling, as ESR or ENDOR sees it, is between the cell's one unpaired electron and a nucleus, with the atoms at rest, scalar relativity and no spin–orbit coupling. It has an isotropic (Fermi contact) part and a dipolar one, and its principal values include both. The core's polarisation is included for O, and left out for the metals. The nuclear g-factors are 5.586 for ¹H, −0.758 for ¹⁷O, 1.231 for ¹¹⁵In, 1.344 for ⁶⁹Ga and 0.350 for ⁶⁷Zn, from PySCF's table. An atom's spin is that within its own sphere, so the atoms' spins add up to less than one, and H's small sphere holds only about 37% of a neutral H atom's. The spread is the share of the atoms over which the spin lies, by the participation ratio of their spins' sizes. The pattern's standard deviation is that in field of all the ESR lines together, resolved splittings included, from the couplings of all the cell's In, Ga and H, taken as those isotopes, over all directions, at a g of 2 and in a much greater field. It isn't one line's width, and where one nucleus gives most of it, ESR may see separate lines. In, Ga and Zn count as bonded to O within 2.65, 2.35 and 2.5 Å, and to H within 2.45, 2.2 and 2.25, and H to O within 1.3.", "film's_making": "The film is modelled by 8 cubic, periodic and stoichiometric cells of 162 atoms, with no surface and no hydrogen of their own. A learned potential cooled each from a melt, at 10 K/ps from 1,900 to 700 K, at no pressure. r²SCAN relaxed the cells to zero pressure, though a cube keeps a shear stress of about 1 GPa, and aged them: it put a vacancy (neutral, and +2) or a proton at each O, or a hydride beside each metal atom, relaxed, undid that and relaxed again, and kept any form that was over 0.04 eV lower with no O–O or metal–metal bond. A wider search can still find lower ones. A sputtered or ALD film isn't made so, and its structure may differ.", "known_errors": "Such a form is almost never the stable one, and many sites have none. Of about 2,100, 99% lay over the mean of the two neighbouring charges in HSE06, and a neutral H atom by 1.7 to 3.2 eV. In eight small radicals in r²SCAN, each element's largest principal values were on average within 3% of those of PySCF with all electrons. In another, whose spin lies in a p orbital of O, r²SCAN's isotropic part there was 50% too large, and HSE06's 4%. At a Zn with spin in its d shell, the core's term that is left out can exceed the isotropic coupling. In six defects' cells in r²SCAN, four k-points moved the largest isotropic coupling by at most 3%, though in three the gap closed, so a larger cell, which wasn't tried, might not hold the electron so. LAK's and HSE06's values are at r²SCAN's structure, and would differ at their own. No second code has repeated a film.", "lab_check": "Against the largest principal values at ten nuclei, of interstitial Zn in ZnSe, H in CaF₂, muonium in MgO and the radicals ZnH, GaO and InO, HSE06's median miss was 5%, with eight within 30%, which passes our bars of 15% and three quarters. r²SCAN's was 5%, and LAK's 6%. But the only Ga and In among them, in GaO and InO, were 46 and 68% too small in HSE06, 30 and 44% in r²SCAN, and 10 and 12% in LAK. We found no measured coupling of a vacancy, or in a film.", "series": "Hyperfine couplings: single H atoms in oxygen vacancies in amorphous Ga–Zn oxide (Ga:Zn = 1:1)", "cell": {"name": "cell 6, site 135", "atoms_with_no_defect": "Ga36 Zn36 O90", "side_Å": 12.66, "film's_density_g/cm³": 5.17}, "charge": "0", "hydrogen_is": "H on metal", "metals_about_the_vacant_site_in_the_perfect_film": "GaZn3", "atoms_within_4_Å_of_the_defect_or_described_below,_by_their_numbers_in_this_cell,_xyz_in_Å": "the vacant site: -0.24 0.35 0.20; H 161: 0.00 0.00 0.00; Zn 38: 0.07 -1.52 0.66; Zn 68: 0.84 0.10 -1.45; Ga 24: 0.30 1.19 1.97; Zn 46: -2.05 1.00 -0.57; O 116: -0.24 -0.55 2.37; O 118: 1.01 2.38 0.69; O 144: -0.97 0.67 -2.19; O 83: -2.84 -0.75 0.31; O 95: 1.41 -1.88 -1.77; O 72: 1.98 -2.05 1.06; O 113: -1.18 2.03 2.64; O 91: -1.35 3.05 -1.02; O 134: 2.54 0.81 -1.83; O 97: -0.74 -3.22 0.46; O 148: 1.91 1.29 2.87; Zn 52: 0.25 3.90 -0.28; Zn 43: -3.00 1.69 2.10; O 127: -3.49 2.01 0.23; Ga 11: -0.91 2.45 -2.72; O 122: -2.13 -2.03 -2.20; Ga 32: 2.77 -2.42 -0.58; O 143: 3.53 0.82 0.96; Zn 69: 3.07 -0.63 2.18; Ga 22: -3.30 -1.06 2.10; Ga 0: 2.77 2.51 1.40; Zn 63: -1.58 -0.73 -3.50; Ga 13: 6.08 -2.52 2.87; Ga 29: -3.61 -1.51 -1.26; O 147: -4.98 -1.50 2.98", "about_this_form": ["A wider search in r²SCAN has since found a lower form at this site and charge."], "electrons": "one more than O²⁻, OH⁻, H⁻ and H₂ need", "spin's_spread": {"r²SCAN": 0.042, "LAK": 0.043, "HSE06": 0.038}, "atom_with_the_most_spin_in_its_sphere": {"r²SCAN": "Ga 22", "LAK": "Ga 22", "HSE06": "Ga 22"}, "nuclei,_which_are_any_H_and_the_atoms_with_the_most_spin_or_contact_density": [{"nucleus": "¹H of atom 161", "neighbours_(and_how_many_O_each_metal_has)": "Zn at 1.66 Å (3 O), Zn at 1.68 Å (3 O); nearest O at 2.45 and 2.49 Å", "spin_in_s,_p_and_d": {"r²SCAN": "0.001 0.000 0.000", "LAK": "0.001 0.000 0.000", "HSE06": "0.001 0.000 0.000"}, "isotropic_coupling_MHz": {"r²SCAN": 3.3, "LAK": 2.6, "HSE06": 2.6}, "principal_values_MHz": {"r²SCAN": [2.2, 2.5, 5.2], "LAK": [1.5, 1.8, 4.5], "HSE06": [1.5, 1.8, 4.6]}}, {"nucleus": "⁶⁹Ga of atom 22", "neighbours": "O at 1.86, 1.88 and 1.94 Å; nearest metal Zn at 2.77 Å", "from_the_defect_Å": 3.88, "in_the_perfect_film": "O at 1.83, 1.86, 1.86 and 1.88 Å; nearest metal Ga at 3.00 Å", "moved_from_there_Å": 1.17, "spin_in_s,_p_and_d": {"r²SCAN": "0.100 0.090 0.015", "LAK": "0.102 0.090 0.014", "HSE06": "0.105 0.094 0.017"}, "isotropic_coupling_MHz": {"r²SCAN": 1954, "LAK": 2000, "HSE06": 2020}, "principal_values_MHz": {"r²SCAN": [1890, 1895, 2078], "LAK": [1931, 1935, 2133], "HSE06": [1953, 1958, 2150]}}, {"nucleus": "⁶⁷Zn of atom 43", "neighbours": "O at 1.89, 1.93 and 1.97 Å; nearest metal Ga at 2.77 Å", "from_the_defect_Å": 3.61, "in_the_perfect_film": "O at 1.90, 1.95, 1.96 and 1.99 Å; nearest metal Zn at 2.95 Å", "moved_from_there_Å": 1.09, "spin_in_s,_p_and_d": {"r²SCAN": "0.035 0.047 0.016", "LAK": "0.035 0.048 0.015", "HSE06": "0.038 0.049 0.014"}, "isotropic_coupling_MHz": {"r²SCAN": 158, "LAK": 149, "HSE06": 161}, "principal_values_MHz": {"r²SCAN": [147, 148, 178], "LAK": [138, 139, 171], "HSE06": [150, 152, 181]}}, {"nucleus": "¹⁷O of atom 83", "neighbours_(and_how_many_O_each_metal_has)": "Ga at 1.88 Å (3 O), Ga at 1.91 Å (4 O), Zn at 2.11 Å (4 O)", "from_the_defect_Å": 2.83, "in_the_perfect_film": "Ga at 1.83 Å (4 O), Ga at 1.92 Å (4 O), Zn at 2.03 Å (4 O)", "moved_from_there_Å": 0.77, "spin_in_s,_p_and_d": {"r²SCAN": "0.011 0.088 0.000", "LAK": "0.011 0.090 0.000", "HSE06": "0.012 0.085 0.000"}, "isotropic_coupling_MHz": {"r²SCAN": -99, "LAK": -101, "HSE06": -101}, "principal_values_MHz": {"r²SCAN": [-81, -82, -134], "LAK": [-84, -85, -134], "HSE06": [-83, -83, -135]}}, {"nucleus": "¹⁷O of atom 147", "neighbours_(and_how_many_O_each_metal_has)": "Ga at 1.90 Å (4 O), Ga at 1.91 Å (4 O), Ga at 1.94 Å (3 O)", "from_the_defect_Å": 5.8, "in_the_perfect_film": "Ga at 1.86 Å (4 O), Ga at 1.89 Å (4 O), Ga at 1.89 Å (4 O)", "moved_from_there_Å": 0.23, "spin_in_s,_p_and_d": {"r²SCAN": "0.008 0.038 0.000", "LAK": "0.008 0.041 0.000", "HSE06": "0.009 0.037 0.000"}, "isotropic_coupling_MHz": {"r²SCAN": -75.2, "LAK": -75.4, "HSE06": -76.8}, "principal_values_MHz": {"r²SCAN": [-67.5, -67.6, -90.7], "LAK": [-67.7, -67.8, -90.7], "HSE06": [-68.9, -69.1, -92.4]}}, {"nucleus": "⁶⁹Ga of atom 13", "neighbours": "O at 1.83, 1.83, 1.90 and 1.90 Å; nearest metal Zn at 3.07 Å", "from_the_defect_Å": 7.18, "in_the_perfect_film": "O at 1.81, 1.83, 1.89 and 1.90 Å; nearest metal Zn at 2.98 Å", "moved_from_there_Å": 0.19, "spin_in_s,_p_and_d": {"r²SCAN": "0.005 0.005 0.001", "LAK": "0.005 0.005 0.001", "HSE06": "0.005 0.006 0.001"}, "isotropic_coupling_MHz": {"r²SCAN": 98, "LAK": 88, "HSE06": 87}, "principal_values_MHz": {"r²SCAN": [93, 94, 106], "LAK": [83, 84, 96], "HSE06": [83, 83, 95]}}, {"nucleus": "⁶⁹Ga of atom 29", "neighbours": "O at 1.82, 1.83, 1.88 and 1.91 Å; nearest metal Zn at 3.03 Å", "from_the_defect_Å": 4.11, "in_the_perfect_film": "O at 1.82, 1.83, 1.85 and 1.92 Å; nearest metal Zn at 2.79 Å", "moved_from_there_Å": 0.07, "spin_in_s,_p_and_d": {"r²SCAN": "0.004 0.005 0.003", "LAK": "0.004 0.005 0.002", "HSE06": "0.003 0.005 0.002"}, "isotropic_coupling_MHz": {"r²SCAN": 73.2, "LAK": 66.0, "HSE06": 61.8}, "principal_values_MHz": {"r²SCAN": [68.5, 69.2, 81.9], "LAK": [61.2, 61.8, 75.0], "HSE06": [57.2, 57.7, 70.6]}}], "ESR_pattern's_standard_deviation_mT": {"whole": {"r²SCAN": 78.3, "LAK": 80.1, "HSE06": 80.9}, "without_the_nucleus_that_adds_most": {"r²SCAN": 5.2, "LAK": 4.7, "HSE06": 4.5}}, "run_times": ["r²SCAN single point with spin, and hyperfine couplings, in VASP (162 atoms): 1,913 s on 16 vCPUs (AMD EPYC).", "LAK single point with spin, and hyperfine couplings, in VASP (162 atoms): 1,232 s on 16 vCPUs (Intel Xeon).", "HSE06 single point with spin, and hyperfine couplings, in VASP (162 atoms): 2,488 s on 32 vCPUs (AMD EPYC)."]}